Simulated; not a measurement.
{"formula": "CsSiTe3", "space_group": "Cc", "property": "orbital make-up of the electronic states", "method": {"name": "r²SCAN+rVV10, with Löwdin's projections of the states", "program": "our DFT code", "known_error": "In our tests on 61 crystals, our DFT code and VASP agreed within 0.05 eV on a centre and 1 point on a share nine times in ten, but another choice of orbitals often changes a share by 10 to 60% of itself, and typically moves a centre by 0.1 eV, or by 0.3 for an early metal's d and 0.7 for a metal's p."}, "notes": ["Our DFT code projects the states on free atoms' orbitals, made orthogonal by Löwdin's method, and our own script averages over energy, so counts and shares are approximate.", "A shell's centre is the mean energy of the middle 80% of its filled states, over all its element's atoms, and its marks are the means around their 10% and 90% points. Its count includes its share of the bonds, so a formally empty shell has one too.", "Energies are from the valence-band top, and states are counted down to −17 eV. A shell may have gaps between its marks, so its centre is a mean and needn't be a level. Weight in a distant band can pull a mark far out, and the centre too.", "The shares of the highest filled and the lowest empty state are means over any states that are degenerate with them. Those within 0.3 eV can differ, since a flatter band nearby can outweigh that state.", "The rest of the states lies in shells that aren't named, such as most elements' outer s, or in no orbital, as between the atoms. Most metals' empty p shells aren't projected on, so their neighbours' counts and shares take in part of that weight.", "The empty d shell of Cs isn't projected on, so the other atoms' shares take in part of that weight.", "These states are calculated without spin–orbit coupling, which would split Cs 5p and Te 5p.", "The remaining notes are on the crystal's structure and ground state.", "The gap in r²SCAN+rVV10 is typically 20 to 30% too narrow, by our tests.", "With spin–orbit coupling a gap in r²SCAN+rVV10 is usually too narrow, so it needn't be nearer the real one than the gap without."], "structure": {"cell": {"a": 8.299, "b": 14.002, "c": 13.377, "beta": 101.33}, "sites": [["Cs", "4a", 0, 0.0959, 0], ["Cs", "4a", 0.1007, 0.2513, 0.2678], ["Si", "4a", 0.0951, 0.4215, 0.7146], ["Si", "4a", 0.4532, 0.0553, 0.4697], ["Te", "4a", 0.1515, 0.266, 0.808], ["Te", "4a", 0.239, 0.3669, 0.0001], ["Te", "4a", 0.2545, 0.1512, 0.5376], ["Te", "4a", 0.3408, 0.477, 0.2209], ["Te", "4a", 0.3575, 0.005, 0.2823], ["Te", "4a", 0.4852, 0.118, 0.0296]], "relaxed_in": "r²SCAN+rVV10", "starting_structure": "a calculated one from the Materials Project"}, "values": {"filled_shells": {"Cs 5p": {"electrons_per_atom": 6.0, "centre_eV": -8.46, "lower_mark_eV": -8.7, "upper_mark_eV": -8.3}, "Si 3p": {"electrons_per_atom": 2.5, "centre_eV": null, "lower_mark_eV": null, "upper_mark_eV": -2.1}, "Te 5s": {"electrons_per_atom": 1.8, "centre_eV": -10.53, "lower_mark_eV": -12.4, "upper_mark_eV": -5.5}, "Te 5p": {"electrons_per_atom": 4.4, "centre_eV": -2.02, "lower_mark_eV": -5.1, "upper_mark_eV": -0.4}}, "shares_within_0.3_eV_of_the_valence_band_top_percent": {"Te 5p": 94, "Si 3p": 1, "Te 5s": 1, "the rest": 4}, "shares_within_0.3_eV_of_the_conduction_band_bottom_percent": {"Te 5p": 70, "Si 3p": 8, "Te 5s": 3, "the rest": 20}, "shares_of_the_highest_filled_state_percent": {"Te 5p": 95, "Si 3p": 1, "the rest": 5}, "shares_of_the_lowest_empty_state_percent": {"Te 5p": 60, "Te 5s": 4, "Si 3p": 4, "the rest": 32}}, "ground_state": {"method": "r²SCAN+rVV10", "program": "our DFT code", "energy_above_hull_meV_per_atom": 0, "magnetic_order": "none"}, "notes_on_the_results": {"notes": ["Part of Si 3p lies far down, among the s bands, which pull its lower mark down to −11.1 eV, and can pull its centre too, which comes out at −4.78 eV, so neither is given as a value.", "The highest energy at which Cs 5p holds most of the states is −8.27 eV, and the next band begins 0.90 eV above that."]}, "run_times": {"this_property": ["Our DFT code, r²SCAN+rVV10 single point with density of states (20 atoms, 48 k-points, 320-point k-mesh for the density of states): 3.8 min on 16 vCPUs (AMD EPYC)."]}}